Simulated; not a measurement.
{"formula": "NiPaF6", "space_group": "Fm-3m", "property": "effective masses", "method": {"name": "r²SCAN+U without spin–orbit coupling or phonons, as the bare bands' conductivity masses, averaged over each edge's carriers at 300 K", "program": "The DFT code and BoltzTraP2 26.3.1"}, "notes": ["The distance to the next band is the least at one k-point, among the states within 0.1 eV of the edge.", "A density-of-states mass is that of one band with both spins which would hold as many carriers.", "The moments are held in their order, which a real crystal may have lost at 300 K. Another order, even of nearly the same energy, can halve or double a heavy mass.", "Values are capped at 50 mₑ. A heavier mass is only rough, and the interpolation's noise can make it far too light.", "These masses can depend strongly on the U, and with the same U two codes differed by a quarter in one of our tests. Real carriers in such a crystal may hop as small polarons, which are left out.", "In reality an actinide's 5f bands are much changed by spin–orbit coupling and by correlation, which are left out, so the figures for any edge that is made of them are only a rough guide.", "The remaining notes are on the crystal's structure and ground state.", "Few compounds of Pa have been made, so a missing competing phase is likelier than usual.", "A partly filled 5f shell has several states in r²SCAN, and a calculation can end in one that is up to 0.1 eV per atom above the lowest, with another gap and another ranking of the magnetic orders.", "r²SCAN puts the filled 5f levels of protactinium too high and the empty ones too low, so the real gap may be much wider than r²SCAN's, as it was by 1.5 to 2 eV in our tests of three dioxides.", "With spin–orbit coupling a gap in r²SCAN+U is usually too narrow, so it needn't be nearer the real one than the gap without.", "r²SCAN+U can choose the wrong magnetic order, or give one to a crystal that really has none."], "caution": "Some of these results are doubtful; see the notes after them.", "structure": {"cell": {"a": 8.392}, "sites": [["Ni", "4a", 0, 0, 0], ["Pa", "4b", 0.5, 0.5, 0.5], ["F", "24e", 0.2381, 0, 0]], "relaxed_in": "r²SCAN+U (U = 2.4 eV on Ni)", "starting_structure": "a calculated one from the Alexandria database"}, "values": {"electron_mass_mₑ": "over 50", "electron_density_of_states_mass_mₑ": 45, "effective_density_of_conduction_states_at_300_K_per_cm3": 7.5e+21, "conduction_bottom_at": "L", "distance_to_the_next_conduction_band_of_its_spin_eV": 0.0, "distance_to_the_conduction_bottom_of_the_other_spin_eV": 0.24, "hole_mass_mₑ": "over 50", "hole_density_of_states_mass_mₑ": 34, "effective_density_of_valence_states_at_300_K_per_cm3": 4.9e+21, "valence_top_at": "W", "distance_to_the_next_valence_band_of_its_spin_eV": "over 3", "distance_to_the_valence_top_of_the_other_spin_eV": "over 3"}, "ground_state": {"method": "r²SCAN+U", "program": "dft", "energy_above_hull_meV_per_atom": 85, "magnetic_order": "ferromagnetic"}, "notes_on_the_results": {"notes": ["Electrons, whose edge lies at L: 67 mₑ in all directions. Their density-of-states mass, that of one band with both spins which would hold as many carriers as all their valleys do, is 44.9 mₑ. Two bands of one spin meet at the edge, to within 5 meV. The other spin's edge lies about 0.24 eV higher.", "Holes, whose edge lies at W: 300 mₑ in all directions. Their density-of-states mass, that of one band with both spins which would hold as many carriers as all their valleys do, is 33.7 mₑ. At the edge's own wavevector, the next band of its spin lies 4.40 eV lower. Among the states within 0.1 eV of the edge, that vertical distance falls to about 4.16 eV. The other spin's edge lies about 3.98 eV lower.", "HSE06 puts the conduction bottom at Γ, so the electrons' masses may differ from these.", "The gap of these bands, 1.49 eV, is well under HSE06's, 3.28, so their edges may be other states than the real ones, or have other shapes.", "The remaining notes are on the crystal's structure and ground state.", "The lowest calculated mixture of competing phases rests on the fitted energy of Ni, with which that metal's compounds are usually off by 0.1 eV for each of its atoms, and seldom by over 0.3. Alloys and other metal-rich compounds of Ni are left out in r²SCAN+U, and one of them might lower the mixture.", "The ground state's moments on protactinium are the spins alone, without the orbital moments that spin–orbit coupling brings. The real moments on protactinium, and their order, may be quite different, or they may vanish."], "on_the_method": {"known_error": "We have no test on magnets or on bands as narrow as its electrons' and holes', whose masses depend strongly on the functional and the U, and whose real carriers often hop as small polarons."}}, "run_times": {"this_property": ["r²SCAN+U single point with band energies, 3 runs (8 atoms, 8×8×8 k-mesh, spin-polarised): from 27 s (bands at 2 k-points) to 45 s (bands at 62 k-points) on 4 vCPUs (Intel Xeon), summing to 1.7 min.", "r²SCAN+U single point with band energies, 2 runs (8 atoms, 8×8×8 k-mesh, bands at 320 k-points, spin-polarised): 19 to 23 s each on 16 vCPUs (Intel Xeon).", "BoltzTraP2, band interpolation and Boltzmann transport (8 atoms, 12 bands, 42 irreducible k-points): 7 s on 4 vCPUs (AMD EPYC).", "Together these used 19 vCPU-minutes."]}}